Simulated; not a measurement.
{"material": "amorphous Sb₃₈Te₃₄Se₂₈", "family": "selector and phase-change alloys", "design": {"base": "Te", "second": "Se", "second_percent": 28, "third": "Sb", "third_percent": 38, "fourth": null, "fourth_percent": 0}, "nominal_atomic_percent": {"Sb": 38.0, "Se": 28.0, "Te": 34.0}, "method": "One cell of this glass, which learned potentials quenched from the melt and DFT then relaxed. One cell's values scatter about the glass's. The melts were cooled under a load, which was chosen to bring six trial glasses near their measured densities. So fast a quench leaves more disorder than a real glass has, and the composition may really crystallise or unmix. The cells were relaxed in r²SCAN+rVV10 at one k-point, without spin, first by VASP and then more tightly by our DFT code, which moved this cell's atoms by up to 0.07 Å. The density, the neighbours, the spectrum and HSE06's levels are our DFT code's, of the cells as it left them. The moduli, the formation energy and any dielectric constant are VASP's, of the cells as VASP had left them. A cell counts as relaxed if no force is over 0.15 eV/Å. A learned potential proposes how the ions follow a strain or a field, and directions in which it slides are pinned. That can leave one cell's modulus a fifth too high. The moduli are Voigt's averages, an upper bound. Neighbours are counted within 0.4 Å of the sum of their covalent radii but not across four-membered rings, and their means are over the atoms. The mean bond length averages each kind of bond's median. The formation energy is from the elements' crystals and molecules, whose runs had their own cutoff and k-meshes, with no correction. The electrons' responses are plain r²SCAN's. The spectrum is our DFT code's, of independent electrons on a 2×2×2 mesh, with the empty bands raised by HSE06's shift. Tauc's line is fitted where α is 100,000 to 400,000 per cm. The index is at 1550 nm, from that spectrum alone. The index leaves out the defects' absorption, below the Tauc gap or under 0.25 eV in r²SCAN. From that cut up to the foot of the range of Tauc's fit, or to 0.2 eV above the cut if that is higher, ε₂ is capped by a curve of Tauc's form, (1 − cut/E)², which is scaled to meet the spectrum there, so that ε₂ falls to zero with no step. That shape is a choice. The cut, and the share of ε₂ that the cap keeps, are the whole glass's. A nearly gapless cell's index can be a fifth from the others'. The gap between a cell's HSE06 levels is left out where its gap at Γ in r²SCAN+rVV10 is under 0.25 eV, as such a cell may have a lower state with spin.", "check_against_measurements": {"summary": "Against measurements on chalcogenide films and glasses, this method's mean error, and its root-mean-square error in a change, were: density 3% low and 4% (32 cases, and 1 with no value); Young's modulus 14% low and 20% (32 cases); index 7% high and 11% (18 cases); dielectric constant κ 4% high and 24% (8 cases, and 2 with no value); Tauc gap 22% low and 29% (27 cases). Over amorphous materials of all sorts, they were 1% high and 2% for 50 bond lengths, and 1% high and 13% for 53 coordination numbers. Between like materials the Tauc gap did no better than predicting no change. There were too few cases to judge dielectric constant κ. No formation energy or thermal conductivity was compared. The check didn't have the cap on the spectrum, or our DFT code's relaxation, spectra and levels, so the errors with those are untested.", "properties": {"density": {"bar": "met", "least_change_taken_as_resolved": "10%"}, "Young's modulus": {"bar": "missed, with an error in a change of 20%, against a bar of 13% and 44% for predicting no change", "least_change_taken_as_resolved": "22%"}, "refractive index": {"bar": "missed, with an error in a change of 11%, against a bar of 3.5% and 22% for predicting no change", "least_change_taken_as_resolved": "13%"}, "mean bond length": {"bar": "missed, with an error in a change of 2.7% among films, against a bar of 2% and 22% for predicting no change", "least_change_taken_as_resolved": "4%"}, "mean coordination number": {"bar": "missed, with an error in a change of 13% (15% among films), against a bar of 10% and 69% for predicting no change", "least_change_taken_as_resolved": "17%"}}, "failed": {"Tauc gap, between like materials": "an error in a change of 29%, against a bar of 9% and 24% for predicting no change"}}, "atoms_in_the_cell": {"Sb": 38, "Se": 28, "Te": 34}, "density_g_per_cm3": 5.568, "youngs_modulus_gpa": null, "mean_coordination": 2.6, "mean_bond_length_angstrom": 2.768, "formation_energy_ev_per_atom": -0.089, "refractive_index": 3.891, "tauc_gap_ev": 1.087, "bulk_modulus_gpa": null, "shear_modulus_gpa": null, "hse06_gap_between_levels_at_gamma_ev": null, "failures": ["It gave no response to a field. As VASP had left it, its gap in r²SCAN is under 0.25 eV, which is too narrow for a finite field."], "structure_from_the_learned_potential": {"cubic_cell_side_angstrom": 14.717, "positions_angstrom": {"Sb": [[5.787, 1.756, 2.857], [7.134, 13.75, 11.74], [3.317, 1.117, 11.651], [11.255, 10.408, 6.358], [2.518, 4.076, 2.681], [6.018, 2.21, 9.456], [6.751, 10.173, 1.777], [11.378, 12.526, 12.413], [2.684, 0.272, 3.833], [11.085, 4.389, 11.187], [13.946, 2.168, 3.965], [6.654, 4.276, 5.718], [12.108, 10.768, 1.323], [13.125, 6.344, 8.503], [2.909, 11.167, 4.245], [13.08, 10.22, 9.657], [14.183, 13.067, 4.721], [7.181, 14.077, 7.513], [11.313, 2.987, 7.082], [1.845, 5.185, 6.708], [7.907, 9.84, 12.183], [13.556, 5.854, 1.897], [9.053, 12.834, 3.998], [6.115, 9.831, 5.884], [12.579, 1.296, 14.453], [0.345, 9.031, 5.577], [2.394, 5.614, 12.724], [0.733, 13.094, 11.426], [1.126, 9.077, 11.834], [0.206, 2.699, 10.474], [5.885, 12.985, 2.16], [5.104, 10.824, 9.419], [1.753, 8.434, 1.376], [7.208, 6.035, 11.564], [4.556, 6.192, 8.718], [10.6, 7.428, 14.385], [5.842, 3.509, 13.979], [9.908, 3.482, 2.935]], "Se": [[0.246, 3.574, 1.407], [10.439, 5.0, 8.625], [13.848, 3.969, 7.65], [0.387, 10.562, 3.168], [9.78, 13.288, 6.381], [11.62, 12.225, 3.432], [8.063, 3.821, 12.673], [3.856, 9.778, 7.386], [13.679, 11.34, 6.875], [1.868, 2.581, 5.031], [3.524, 1.894, 1.414], [0.388, 0.08, 2.603], [10.739, 9.5, 8.749], [3.417, 7.803, 11.674], [1.643, 10.989, 10.087], [6.601, 8.707, 10.148], [7.28, 11.251, 7.92], [1.883, 13.262, 5.818], [5.344, 1.035, 13.443], [8.145, 6.418, 5.07], [2.97, 13.551, 12.793], [2.922, 4.146, 8.943], [14.483, 7.401, 0.001], [4.274, 6.178, 6.118], [4.492, 4.367, 11.817], [7.726, 2.015, 1.121], [1.255, 2.288, 12.868], [5.409, 13.896, 9.715]], "Te": [[9.571, 11.299, 0.104], [11.501, 4.768, 14.7], [1.077, 7.541, 8.243], [8.673, 2.184, 5.179], [12.455, 9.869, 12.414], [8.621, 14.243, 0.428], [1.341, 0.208, 9.317], [8.668, 1.15, 9.262], [12.62, 13.01, 9.791], [13.527, 13.398, 14.397], [3.127, 12.569, 1.785], [8.138, 7.017, 1.001], [1.818, 10.558, 14.072], [12.507, 7.897, 5.608], [7.799, 7.796, 7.194], [9.06, 12.0, 10.525], [1.094, 6.666, 3.933], [11.38, 8.176, 2.424], [11.876, 4.55, 4.742], [13.575, 5.693, 11.31], [9.784, 7.191, 11.371], [6.283, 7.737, 13.829], [13.325, 0.588, 6.317], [12.292, 1.645, 10.713], [5.115, 1.599, 6.871], [5.875, 4.552, 2.991], [5.539, 12.797, 4.926], [3.473, 6.111, 0.562], [11.479, 1.118, 2.444], [4.706, 8.783, 3.188], [7.079, 4.793, 8.728], [8.557, 10.045, 3.998], [5.79, 11.578, 13.043], [10.118, 0.759, 13.1]]}}, "structure_relaxed_by_dft": {"cubic_cell_side_angstrom": 14.938, "positions_angstrom": {"Sb": [[6.076, 1.826, 3.112], [7.335, 13.994, 11.868], [3.493, 1.124, 11.928], [11.34, 10.721, 6.284], [2.548, 4.13, 2.619], [5.937, 2.497, 9.57], [6.747, 10.347, 1.887], [11.516, 12.749, 12.304], [2.67, 0.447, 3.667], [11.372, 4.372, 11.512], [14.197, 2.246, 4.125], [6.53, 4.477, 5.811], [12.228, 11.184, 1.046], [13.283, 6.293, 8.599], [2.763, 11.459, 4.258], [13.234, 10.35, 9.634], [14.306, 13.289, 4.824], [7.181, 14.52, 7.865], [11.658, 2.918, 7.553], [1.963, 5.329, 6.808], [8.102, 10.057, 12.255], [13.877, 5.911, 1.95], [9.342, 13.066, 4.048], [6.173, 10.101, 5.946], [12.658, 1.158, 14.908], [0.333, 9.184, 5.281], [2.474, 5.663, 12.905], [0.908, 13.132, 11.531], [1.195, 9.125, 11.838], [0.374, 2.506, 10.758], [5.85, 13.153, 2.329], [5.271, 10.901, 9.511], [1.823, 8.533, 1.263], [7.166, 6.126, 11.981], [4.72, 6.498, 8.813], [10.884, 7.397, 14.478], [5.904, 3.394, 14.35], [9.991, 3.498, 3.111]], "Se": [[0.218, 3.679, 1.373], [10.651, 4.902, 8.988], [14.105, 3.928, 7.82], [0.343, 10.743, 3.073], [10.214, 13.277, 6.421], [11.784, 12.518, 3.239], [8.124, 4.003, 13.135], [3.95, 9.965, 7.432], [13.804, 11.429, 6.827], [1.944, 2.627, 5.021], [3.504, 1.913, 1.494], [0.255, 0.195, 2.675], [10.884, 9.721, 8.647], [3.473, 7.814, 11.775], [1.724, 11.041, 10.106], [6.784, 8.819, 10.33], [7.317, 11.462, 7.985], [1.79, 13.374, 5.817], [5.462, 0.924, 13.718], [8.198, 6.436, 5.243], [3.11, 13.681, 12.847], [3.106, 4.43, 9.063], [14.687, 7.538, 0.058], [4.318, 6.425, 6.188], [4.564, 4.351, 12.133], [7.797, 2.034, 1.212], [1.355, 2.14, 13.155], [5.548, 14.078, 9.922]], "Te": [[9.64, 11.569, 14.889], [11.868, 4.822, 14.91], [0.921, 7.619, 8.177], [8.426, 2.183, 5.1], [12.499, 10.09, 12.41], [8.745, 14.321, 0.527], [1.423, 0.13, 9.506], [8.604, 1.447, 9.545], [12.932, 13.14, 9.828], [13.662, 13.427, 14.69], [3.116, 12.778, 1.735], [8.506, 7.048, 1.039], [1.971, 10.582, 14.078], [12.67, 8.02, 5.283], [7.748, 7.955, 7.235], [9.195, 12.266, 10.487], [1.306, 6.826, 3.869], [11.534, 8.318, 2.804], [11.749, 4.455, 5.142], [13.726, 5.919, 11.368], [9.87, 7.153, 11.782], [6.649, 7.989, 14.202], [13.67, 0.604, 6.43], [12.648, 1.672, 11.131], [5.141, 1.507, 7.032], [5.752, 4.638, 3.073], [5.441, 12.955, 5.051], [3.568, 6.197, 0.52], [11.61, 1.142, 2.686], [4.955, 8.864, 3.434], [7.133, 4.957, 8.873], [8.63, 10.283, 4.023], [6.005, 11.769, 13.116], [10.183, 0.801, 13.582]]}}, "structure_as_vasp_had_left_it": {"cubic_cell_side_angstrom": 14.936, "positions_angstrom": {"Sb": [[6.081, 1.812, 3.108], [7.331, 14.015, 11.865], [3.486, 1.125, 11.928], [11.343, 10.738, 6.289], [2.572, 4.135, 2.632], [5.867, 2.496, 9.561], [6.765, 10.339, 1.895], [11.527, 12.747, 12.331], [2.676, 0.431, 3.682], [11.35, 4.383, 11.499], [14.2, 2.245, 4.115], [6.543, 4.469, 5.814], [12.233, 11.139, 1.074], [13.263, 6.291, 8.578], [2.791, 11.446, 4.267], [13.245, 10.35, 9.635], [14.313, 13.282, 4.806], [7.179, 14.527, 7.872], [11.656, 2.907, 7.535], [1.949, 5.313, 6.808], [8.109, 10.07, 12.253], [13.885, 5.908, 1.942], [9.337, 13.07, 4.06], [6.167, 10.078, 5.972], [12.671, 1.161, 14.881], [0.328, 9.201, 5.279], [2.462, 5.654, 12.906], [0.898, 13.133, 11.538], [1.193, 9.12, 11.834], [0.366, 2.525, 10.762], [5.864, 13.157, 2.33], [5.244, 10.909, 9.525], [1.83, 8.537, 1.269], [7.142, 6.131, 11.973], [4.719, 6.517, 8.796], [10.886, 7.392, 14.453], [5.911, 3.392, 14.354], [10.002, 3.5, 3.093]], "Se": [[0.234, 3.679, 1.379], [10.642, 4.905, 8.961], [14.104, 3.917, 7.827], [0.345, 10.752, 3.063], [10.213, 13.297, 6.434], [11.786, 12.509, 3.249], [8.125, 4.012, 13.128], [3.929, 9.95, 7.445], [13.819, 11.431, 6.831], [1.948, 2.623, 5.025], [3.52, 1.91, 1.498], [0.265, 0.184, 2.666], [10.891, 9.714, 8.648], [3.473, 7.801, 11.764], [1.719, 11.043, 10.101], [6.767, 8.823, 10.334], [7.297, 11.463, 7.994], [1.797, 13.378, 5.819], [5.469, 0.918, 13.718], [8.208, 6.439, 5.277], [3.108, 13.678, 12.855], [3.094, 4.437, 9.073], [14.695, 7.536, 0.044], [4.308, 6.402, 6.172], [4.565, 4.346, 12.136], [7.814, 2.029, 1.209], [1.348, 2.146, 13.164], [5.532, 14.077, 9.922]], "Te": [[9.646, 11.547, 14.894], [11.868, 4.809, 14.881], [0.913, 7.622, 8.166], [8.448, 2.184, 5.102], [12.522, 10.08, 12.419], [8.754, 14.316, 0.532], [1.426, 0.143, 9.512], [8.562, 1.471, 9.574], [12.937, 13.146, 9.838], [13.662, 13.419, 14.674], [3.125, 12.774, 1.736], [8.506, 7.048, 1.029], [1.991, 10.581, 14.073], [12.648, 8.047, 5.247], [7.731, 7.931, 7.299], [9.197, 12.278, 10.485], [1.284, 6.819, 3.863], [11.515, 8.338, 2.754], [11.777, 4.452, 5.125], [13.713, 5.931, 11.353], [9.855, 7.16, 11.755], [6.643, 8.007, 14.201], [13.67, 0.6, 6.426], [12.636, 1.674, 11.134], [5.129, 1.491, 7.001], [5.779, 4.637, 3.067], [5.441, 12.942, 5.057], [3.576, 6.198, 0.519], [11.62, 1.138, 2.67], [4.934, 8.868, 3.417], [7.115, 4.941, 8.884], [8.634, 10.278, 4.062], [6.002, 11.776, 13.117], [10.183, 0.788, 13.562]]}}, "notes_on_the_results": {"why_null": "Values of hse06_gap_between_levels_at_gamma_ev that aren't known to be sound are left out. Values of youngs_modulus_gpa, bulk_modulus_gpa and shear_modulus_gpa that aren't known to be sound are left out."}, "run_times": ["melt and quench on a learned NEP in LAMMPS, and an anneal on PET-MAD-S 1.6, 6 runs (100 atoms): 791 to 1,085 s each on 4 vCPUs (Intel Xeon).", "r²SCAN+rVV10 relaxation in our DFT code, 6 runs (100 atoms): 97 to 335 s each on 8 vCPUs (AMD EPYC, Intel Xeon).", "r²SCAN optical spectrum and HSE06 levels in our DFT code, 6 runs (100 atoms): 137 to 200 s each on 16 vCPUs (AMD EPYC, Intel Xeon)."]}